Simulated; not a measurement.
{"formula": "Ag3SnSb", "space_group": "P2_1/m", "property": "Mössbauer parameters", "of": {"nucleus": "121Sb"}, "method": {"name": "r²SCAN", "program": "dft", "known_error": "In our tests its isomer shifts missed 16 measured ones by 0.5 mm/s on average, and its quadrupole couplings missed 83 measured ones of various elements, three of them Sb's, by 10% in the median."}, "notes": ["The parameters are for atoms at rest. Velocities are for the γ ray of 37.13 keV. The coupling is eQVzz, for the ground level's tabulated quadrupole moment Q of −543 mb (Stone, IAEA, INDC(NDS)-0833, 2021).", "The isomer shift is against InSb, from the density at the nucleus by a straight line that is fitted to the measured shifts of 16 sites. In our tests that line put InSb itself at +0.47 mm/s, and not at zero. How well it ranks similar crystals hasn't been tested.", "Spin–orbit coupling is left out, which can move the gradients at and beside Sn and Sb. In our tests it moved some heavy elements' by next to nothing, and Bi's in Bi₂Se₃ by over half."], "structure": {"cell": {"a": 5.896, "b": 4.34, "c": 8.555, "beta": 100.59}, "sites": [["Ag", "2e", 0.0456, 0.25, 0.223], ["Ag", "2e", 0.1458, 0.25, 0.5827], ["Ag", "2e", 0.563, 0.25, 0.2386], ["Sn", "2e", 0.6628, 0.25, 0.6068], ["Sb", "2e", 0.2445, 0.25, 0.9427]], "relaxed_in": "r²SCAN", "starting_structure": "a calculated one from the Alexandria database"}, "values": {"sites": {"Sb": {"isomer_shift_mm_per_s": -2.41, "quadrupole_coupling_mm_per_s": -2.96, "Vzz_1e21_V_per_m2": 6.75, "asymmetry": 0.63, "Vzz_axis": "along a"}}}, "ground_state": {"method": "r²SCAN", "program": "dft", "energy_above_hull_meV_per_atom": 114, "magnetic_order": "none"}, "notes_on_the_results": {"notes": ["By Löwdin's projections, Sb's valence shell holds 1.86 s and 3.62 p electrons, of which the p orbital along the axis of Vzz holds 1.13 electrons, and the two across it 1.24 each on average. These counts move charge from anions to cations, so they compare only between sites with like neighbours, and to about 0.03 electron. In our tests an imbalance of under 0.2 electron followed the gradient poorly. In a few test crystals an s electron was worth about −19 mm/s of shift, and a p electron +1."]}, "run_times": {"this_property": ["r²SCAN single point with electric field gradients, 2 runs (10 atoms): 28 s (880 k-points) and 61 s (1,848 k-points) on 16 vCPUs (Intel Xeon).", "r²SCAN single point (10 atoms, 420 k-points): 21 s on 16 vCPUs (Intel Xeon).", "Together these used 29 vCPU-minutes."]}}